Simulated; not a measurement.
{"formula": "TiSnF6", "space_group": "C2/m", "property": "orbital make-up of the electronic states", "method": {"name": "r²SCAN, with Löwdin's projections of the states", "program": "our DFT code", "known_error": "In our tests on 61 crystals, our DFT code and VASP agreed within 0.05 eV on a centre and 1 point on a share nine times in ten, but another choice of orbitals often changes a share by 10 to 60% of itself, and typically moves a centre by 0.1 eV, or by 0.3 for an early metal's d and 0.7 for a metal's p."}, "notes": ["Our DFT code projects the states on free atoms' orbitals, made orthogonal by Löwdin's method, and our own script averages over energy, so counts and shares are approximate.", "A shell's centre is the mean energy of the middle 80% of its filled states, over all its element's atoms, and its marks are the means around their 10% and 90% points. Its count includes its share of the bonds, so a formally empty shell has one too.", "What a shell has below the lowest energy that is counted, as in the 2s bands of N, O and F, is left out, so its count can be short.", "Energies are from the valence-band top, and states are counted down to −12 eV, or −17 for Sn 5s. A shell may have gaps between its marks, so its centre is a mean and needn't be a level. Weight in a distant band can pull a mark far out, and the centre too.", "The shares of the highest filled and the lowest empty state are means over any states that are degenerate with them. Those within 0.3 eV can differ, since a flatter band nearby can outweigh that state.", "The rest of the states lies in shells that aren't named, such as most elements' outer s, or in no orbital, as between the atoms. Most metals' empty p shells aren't projected on, so their neighbours' counts and shares take in part of that weight.", "These states are calculated without spin–orbit coupling, which would split Sn 5p.", "The remaining notes are on the crystal's structure and ground state.", "The gap of a halide in r²SCAN is typically 25 to 35% too narrow, by our tests."], "caution": "The crystal's structure or ground state is in some doubt; see the notes after the results.", "structure": {"cell": {"a": 9.772, "b": 6.036, "c": 5.734, "beta": 124.14}, "sites": [["Ti", "2a", 0, 0, 0], ["Sn", "2d", 0, 0.5, 0.5], ["F", "4i", 0.2185, 0, 0.0991], ["F", "8j", 0.056, 0.2195, 0.2712]], "relaxed_in": "r²SCAN", "starting_structure": "a calculated one from the Alexandria database"}, "values": {"filled_shells": {"Ti 3d": {"electrons_per_atom": 1.7, "centre_eV": -5.08, "lower_mark_eV": -6.1, "upper_mark_eV": -3.4}, "Sn 5s": {"electrons_per_atom": 1.9, "centre_eV": -2.82, "lower_mark_eV": -7.0, "upper_mark_eV": -0.2}, "Sn 5p": {"electrons_per_atom": 0.6, "centre_eV": -4.98, "lower_mark_eV": -5.8, "upper_mark_eV": -3.5}, "F 2p": {"electrons_per_atom": 5.5, "centre_eV": -3.99, "lower_mark_eV": -5.6, "upper_mark_eV": -2.9}}, "shares_within_0.3_eV_of_the_valence_band_top_percent": {"Sn 5s": 54, "F 2p": 39, "Ti 3d": 2, "the rest": 4}, "shares_within_0.3_eV_of_the_conduction_band_bottom_percent": {"Ti 3d": 81, "F 2p": 14, "Sn 5p": 2, "the rest": 3}, "shares_of_the_highest_filled_state_percent": {"Sn 5s": 55, "F 2p": 43, "the rest": 2}, "shares_of_the_lowest_empty_state_percent": {"Ti 3d": 80, "F 2p": 10, "Sn 5p": 7, "the rest": 3}}, "ground_state": {"method": "r²SCAN", "program": "our DFT code", "energy_above_hull_meV_per_atom": 45, "magnetic_order": "none"}, "notes_on_the_results": {"notes": ["The remaining notes are on the crystal's structure and ground state.", "The crystal's relaxation moved far from the starting structure.", "The crystal lies 45 meV per atom above another structure of this formula, one from our own calculations in space group P-1."]}, "run_times": {"this_property": ["Our DFT code, r²SCAN single point with density of states (8 atoms, 150 k-points, 12×12×12 k-mesh for the density of states): 28 s on 16 vCPUs (Intel Xeon)."]}}